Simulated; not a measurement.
{"conductor": "Mo3Si (A15)", "space_group": "Pm-3n (223)", "shape": "a free-standing (100) film with both faces ending in Mo and Si", "atoms_in_the_bare_cut's_repeat": "Mo11Si4", "nominal_thickness_nm_at_r²SCAN's_lattice": 0.92, "series": ["The (100) films of Mo3Si (A15) with both faces ending in Mo and Si"], "about": "The ballistic conductance counts the channels that are open along the current, with the atoms at rest. It's the most that this perfect periodic structure could pass, with ideal contacts, and isn't a resistivity: a real line conducts far less once it's longer than a mean free path, and roughness can scatter its surface's states most.", "method": "Plane-wave PAW DFT in VASP, in r²SCAN, PBEsol, RPBE and PBEsol+SOC, at 450 eV, with the datasets Si and Mo_pv, about 15 Å of vacuum and no dipole correction. The structure is r²SCAN's, and in PBEsol and RPBE it's scaled evenly to that method's own bulk volume, without being relaxed again. PBEsol+SOC adds spin–orbit coupling to PBEsol's converged potential, without further self-consistency. The self-consistent run, which gives the work function, has a Gaussian smearing of 0.06 eV, and k-points that span 60 Å or more. In its fixed potential we took the bands and their slopes at 479 k-points in r²SCAN, on a mesh that is 3 times as fine near the Fermi level. Our own script then continued each level linearly across its cell of that mesh, found the chemical potential at 300 K, and averaged the number of open channels over the electrons' energies. The bulk's values are calculated likewise, along the same direction. The nominal thickness is that of a layer that holds the conductor's atoms at the bulk's mean volume for an atom. The excess energy is at 0 K, over as much of the bulk crystal as its atoms make, with the rest as diamond Si. That is a lower bound, as the conductor may form a richer compound before it can stand beside that element. 1 fΩ m² is 10⁻¹⁵ Ω m², and one quantum is 77.5 µS.", "structure_found_by": "It's a flat cut through the crystal. It keeps r²SCAN's bulk lattice along its plane, in the shortest repeat. PBEsol relaxed all its atoms, both as cut and from a shaken start with no symmetry. The shaken one ended no lower, to within 6 meV, so r²SCAN then relaxed the other. Longer repeats and other packings weren't searched, so it needn't be the lowest form, and a real film might reconstruct or break up. r²SCAN's relaxation has 0.1 eV of smearing, and k-points that span 40 Å or more. With those it also tried a start with parallel moments and one with mixed signs. No moment of 0.1 μB stayed that lowers the cell by 3 meV, so the final runs start with no spin.", "tests": "Our sums gave free electrons' exact conductance within 1% in one, two and three dimensions, but they can miscount at a node or a small gap, usually upwards, unless the mesh there is very fine. Several metals' bulk conductances are within about 1% of those that a second code, our DFT code, gave by another method, and CoSi's and CuAl2's within 3%. A finer mesh moved most tested bulks' by at most about 1%. In seven films, of Cu, Ru, Mo, NiAl, MoP, CoSi and NbAs, a cutoff of 600 eV, 5 Å more vacuum, denser k-points or a finer mesh for the bands moved r²SCAN's conductance by at most 1.1%, its excess energy by 0.4% and its work function by 0.03 eV (0.7%). ", "lab_check": "The conductance hasn't been checked against measurements. The work functions missed our check, on 24 clean faces of ten elements, in films of 1.5 nm or more, against Derry, Kern and Worth's recommended values (as arXiv:1902.07811 quotes them). On average r²SCAN's were 0.28 eV (5.9%) off, PBEsol's 0.20 eV (4.2%) and RPBE's 0.41 eV (8.7%), mostly too low, where our mark was 5%. Their changes between faces were 38 to 43% off, against a mark of 35%, though about 89% had the right sign.", "results": {"r²SCAN": {"ballistic_conductance_along": {"[010]": {"in_quanta_of_2e2_over_h_per_nm_of_width": 8.51, "per_area_of_the_cross_section_per_fOhm_m2": 0.719, "the_bulk's_per_fOhm_m2": 0.826, "over_the_bulk's": 0.871, "quanta_with_the_chemical_potential_shifted_by_eV": {"-0.2": 7.53, "-0.1": 8.19, "+0.1": 8.73, "+0.2": 8.34}, "conductivity_over_the_bulk's_if_all_states_had_one_lifetime": 0.581}, "[001]": {"in_quanta_of_2e2_over_h_per_nm_of_width": 8.51, "per_area_of_the_cross_section_per_fOhm_m2": 0.719, "the_bulk's_per_fOhm_m2": 0.826, "over_the_bulk's": 0.871, "quanta_with_the_chemical_potential_shifted_by_eV": {"-0.2": 7.53, "-0.1": 8.19, "+0.1": 8.73, "+0.2": 8.34}, "conductivity_over_the_bulk's_if_all_states_had_one_lifetime": 0.581}}, "density_of_states_at_the_chemical_potential_per_eV_and_atom_of_the_conductor": 0.678, "the_bulk's_density_of_states": 0.44, "work_function_eV": 4.62, "excess_energy_eV_per_atom": 0.484, "excess_energy_per_nominal_surface_J_m2": 2.43}, "PBEsol": {"lengths_scaled_by": 0.9942, "ballistic_conductance_along": {"[010]": {"in_quanta_of_2e2_over_h_per_nm_of_width": 8.51, "per_area_of_the_cross_section_per_fOhm_m2": 0.723, "the_bulk's_per_fOhm_m2": 0.81, "over_the_bulk's": 0.892, "quanta_with_the_chemical_potential_shifted_by_eV": {"-0.2": 6.88, "-0.1": 8.03, "+0.1": 8.71, "+0.2": 8.41}, "conductivity_over_the_bulk's_if_all_states_had_one_lifetime": 0.578}, "[001]": {"in_quanta_of_2e2_over_h_per_nm_of_width": 8.51, "per_area_of_the_cross_section_per_fOhm_m2": 0.723, "the_bulk's_per_fOhm_m2": 0.81, "over_the_bulk's": 0.892, "quanta_with_the_chemical_potential_shifted_by_eV": {"-0.2": 6.88, "-0.1": 8.03, "+0.1": 8.71, "+0.2": 8.41}, "conductivity_over_the_bulk's_if_all_states_had_one_lifetime": 0.578}}, "density_of_states_at_the_chemical_potential_per_eV_and_atom_of_the_conductor": 0.711, "the_bulk's_density_of_states": 0.448, "work_function_eV": 4.7, "excess_energy_eV_per_atom": 0.502, "excess_energy_per_nominal_surface_J_m2": 2.56}, "RPBE": {"lengths_scaled_by": 1.0074, "ballistic_conductance_along": {"[010]": {"in_quanta_of_2e2_over_h_per_nm_of_width": 8.45, "per_area_of_the_cross_section_per_fOhm_m2": 0.709, "the_bulk's_per_fOhm_m2": 0.804, "over_the_bulk's": 0.882, "quanta_with_the_chemical_potential_shifted_by_eV": {"-0.2": 7.14, "-0.1": 8.06, "+0.1": 8.54, "+0.2": 8.16}, "conductivity_over_the_bulk's_if_all_states_had_one_lifetime": 0.579}, "[001]": {"in_quanta_of_2e2_over_h_per_nm_of_width": 8.45, "per_area_of_the_cross_section_per_fOhm_m2": 0.709, "the_bulk's_per_fOhm_m2": 0.804, "over_the_bulk's": 0.882, "quanta_with_the_chemical_potential_shifted_by_eV": {"-0.2": 7.14, "-0.1": 8.06, "+0.1": 8.54, "+0.2": 8.16}, "conductivity_over_the_bulk's_if_all_states_had_one_lifetime": 0.579}}, "density_of_states_at_the_chemical_potential_per_eV_and_atom_of_the_conductor": 0.751, "the_bulk's_density_of_states": 0.475, "work_function_eV": 4.45, "excess_energy_eV_per_atom": 0.425, "excess_energy_per_nominal_surface_J_m2": 2.1}, "PBEsol+SOC": {"lengths_scaled_by": 0.9942, "ballistic_conductance_along": {"[010]": {"in_quanta_of_2e2_over_h_per_nm_of_width": 8.37, "per_area_of_the_cross_section_per_fOhm_m2": 0.712, "the_bulk's_per_fOhm_m2": 0.805, "over_the_bulk's": 0.885, "quanta_with_the_chemical_potential_shifted_by_eV": {"-0.2": 6.84, "-0.1": 7.97, "+0.1": 8.51, "+0.2": 8.28}, "conductivity_over_the_bulk's_if_all_states_had_one_lifetime": 0.567}, "[001]": {"in_quanta_of_2e2_over_h_per_nm_of_width": 8.37, "per_area_of_the_cross_section_per_fOhm_m2": 0.712, "the_bulk's_per_fOhm_m2": 0.805, "over_the_bulk's": 0.885, "quanta_with_the_chemical_potential_shifted_by_eV": {"-0.2": 6.84, "-0.1": 7.97, "+0.1": 8.51, "+0.2": 8.28}, "conductivity_over_the_bulk's_if_all_states_had_one_lifetime": 0.567}}, "density_of_states_at_the_chemical_potential_per_eV_and_atom_of_the_conductor": 0.713, "the_bulk's_density_of_states": 0.446}}, "agreement_on_the_conductance_per_area": {"[010]": {"range_across_methods_as_percent_of_their_mean": 2, "it_is": "below the bulk's in every method"}, "[001]": {"range_across_methods_as_percent_of_their_mean": 2, "it_is": "below the bulk's in every method"}}, "inside_the_film": {"about": "In r²SCAN.", "layers": 7, "spacings_of_the_top_layers_in_the_bulk_and_here_A": [[1.222, 0.887], [1.222, 1.432], [1.222, 1.188]]}, "structure_in_r²SCAN": {"repeat_A": [[4.8891, 0.0, 0.0], [0.0, 4.8891, 0.0]], "currents'_directions": {"[010]": [1.0, 0.0, 0.0], "[001]": [0.0, 1.0, 0.0]}, "atoms_A": [["Mo", 2.445, 3.68, 7.689], ["Mo", 2.445, 6.098, 7.689], ["Si", 4.889, 4.889, 7.55], ["Mo", 4.889, 2.445, 8.53], ["Mo", 6.102, 4.889, 9.96], ["Mo", 3.676, 4.889, 9.96], ["Si", 2.445, 2.445, 9.967], ["Mo", 4.889, 2.445, 11.15], ["Mo", 2.445, 3.658, 12.34], ["Mo", 2.445, 6.121, 12.34], ["Si", 4.889, 4.889, 12.333], ["Mo", 4.889, 2.445, 13.77], ["Mo", 6.125, 4.889, 14.611], ["Mo", 3.653, 4.889, 14.611], ["Si", 2.445, 2.445, 14.75]]}, "run_times": ["r²SCAN relaxation of a bulk crystal, in VASP, 4 runs (2 to 8 atoms): 14 to 105 s each on 16 vCPUs (AMD EPYC, Intel Xeon).", "r²SCAN bands of a bulk crystal, in VASP (8 atoms): 217 s on 32 vCPUs (Intel Xeon).", "PBEsol relaxation of a bulk crystal, in VASP, 4 runs (2 to 8 atoms): 5 to 57 s each on 16 vCPUs (AMD EPYC, Intel Xeon).", "PBEsol bands of a bulk crystal, in VASP (8 atoms): 180 s on 32 vCPUs (AMD EPYC).", "RPBE relaxation of a bulk crystal, in VASP, 4 runs (2 to 8 atoms): 10 to 67 s each on 16 vCPUs (AMD EPYC, Intel Xeon).", "RPBE bands of a bulk crystal, in VASP (8 atoms): 150 s on 32 vCPUs (AMD EPYC).", "PBEsol bands with spin–orbit coupling of a bulk crystal, in VASP (8 atoms): 660 s on 32 vCPUs (AMD EPYC).", "PBEsol relaxation of a film, in VASP, 2 runs (15 atoms): 331 to 1,033 s each on 16 vCPUs (AMD EPYC, Intel Xeon).", "r²SCAN relaxation of a film, in VASP (15 atoms): 589 s on 16 vCPUs (Intel Xeon).", "r²SCAN single point of a film, in VASP, 2 runs (15 atoms): 933 to 1,837 s each on 16 vCPUs (AMD EPYC, Intel Xeon).", "r²SCAN bands of a film, in VASP (15 atoms): 5,757 s on 16 vCPUs (Intel Xeon).", "r²SCAN single point of a bulk crystal, in VASP, 2 runs (2 to 8 atoms): 27 to 577 s each on 16 vCPUs (AMD EPYC).", "PBEsol bands of a film, in VASP (15 atoms): 3,303 s on 16 vCPUs (AMD EPYC).", "PBEsol single point of a bulk crystal, in VASP, 2 runs (2 to 8 atoms): 9 to 107 s each on 16 vCPUs (AMD EPYC, Intel Xeon).", "RPBE bands of a film, in VASP (15 atoms): 2,967 s on 16 vCPUs (AMD EPYC).", "RPBE single point of a bulk crystal, in VASP, 2 runs (2 to 8 atoms): 9 to 82 s each on 16 vCPUs (AMD EPYC, Intel Xeon).", "PBEsol bands with spin–orbit coupling of a film, in VASP (15 atoms): 18,380 s on 16 vCPUs (AMD EPYC)."]}